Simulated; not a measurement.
{"formula": "GaN", "crystal": "GaN", "space_group": "P6_3mc", "property": "how much a point defect lowers the lattice thermal conductivity", "of": {"defect": "Ni on Ga's site", "site": "2b (0.3333, 0.6667, 0)", "charge": 0, "unpaired_electrons": 3, "guest's_distance_from_that_site_in_r²SCAN_Å": 0.01, "masses_amu": {"Ni": 58.7, "Ga": 69.7}, "1e20_per_cm3_as_percent_of_the_atoms": 0.11}, "series": ["Defects on Ga's site in GaN, at a charge of 0, as scatterers of heat", "Ni on Ga's site in GaN, at each charge, as a scatterer of heat", "Ni on Ga's site in different crystals, at a charge of 0, as a scatterer of heat"], "method": {"programs": "VASP 6.6.1 for the forces, phono3py 4.13 for three-phonon scattering and the Boltzmann equation, FourPhonon 1.3 for four-phonon scattering, and our own scripts for the sum over the three lowest branches, isotope scattering (by Tamura's formula), relaxations, force constants and T-matrix", "steps": ["The defect's spin and starting structure were taken from a separate search of ours in VASP, among several structures.", "It was relaxed in r²SCAN in supercells of 72 and 192 sites, and from r²SCAN's structure in HSE06 and in PBEsol in 72, each at that method's own lattice constants, with its spin held. Since one k-point can distort a defect in the small supercell, r²SCAN relaxed it there with 3 symmetric ones, and the force that one alone then leaves was taken out of the other two methods' relaxations. Its distances and stretching constants are given for the large supercell in r²SCAN, and for the small one in the other two. ", "In each of those, force constants were calculated for the guest and its first neighbours, and for any far-moved or spin-bearing atoms and their neighbours, by moves of ±0.02 Å, with symmetry used for equivalent atoms. In r²SCAN's small supercell that was done for the nearest 18 atoms, out to about the second neighbours, and every method takes the outer ones' part from there. HSE06 and PBEsol take the change from the small supercell to the large one from r²SCAN. Further out, to about 9 Å, the change in the force constants comes from the defect's strain and the pure crystal's third-order constants.", "Each phonon's rate of scattering is the T-matrix's, which holds to all orders for one defect in an endless crystal (after Mingo and others, 2010). It's averaged over the defect's orientations, multiplied by the concentration, and added to the phonon's other rates. A rate that is given for a frequency is a weighted mean over the phonons within about 12% of it, each scaled to it as the fourth power (or within about 20% and as the square, for the pure crystal's). So near a sharp resonance it can be far from the rate at that very frequency. Mass and bonds interfere, so their separate parts don't add up to the whole. A resonance here is a frequency at which one scattering channel's phase shift rises through an odd multiple of π/2, where that channel scatters as strongly as it can. It may be sharp or very broad, and is counted only if the shift goes on by at least 0.1π before it falls back. The shifts are found with the crystal's spectrum smoothed over about 0.2% of its highest frequency, so a resonance that needs a sharper feature of that spectrum, such as a flat band's edge, isn't counted. In 200 tests on coarser grids of frequencies and wavevectors, 96% gave the same result within 3%. In the others the lowest resonance moved by up to 60%, or was found on only one grid.", "The pure crystal was relaxed in each method, at 0 K and with no thermal expansion. HSE06's was relaxed in r²SCAN with the hybrid's change in the forces and stress added, as found in a supercell of 72 atoms.", "Its harmonic force constants come from moving each atom by ±0.02 Å, in r²SCAN in a supercell of 192 atoms. HSE06's and PBEsol's are those, plus the method's own difference from r²SCAN in 72 atoms. Each supercell has one k-point, away from Γ, and a cutoff of 420 eV. The dipoles' long-range part has VASP's Born charges in PBEsol, and the electronic permittivity in r²SCAN from our DFT code. It's multiplied by 1.05 in HSE06 and 0.91 in PBEsol, as fitted to their distant force constants.", "Its third- and fourth-order constants were fitted to the forces in small, randomly shaken supercells, in r²SCAN and in PBEsol. HSE06 has no fit of its own. It takes r²SCAN's, with the third order multiplied by 0.99, the ratio of the two methods' cubic forces in one shaken supercell.", "The conductivity is the lattice's alone, with three-phonon, four-phonon and natural isotope scattering, and is a mean over directions unless one is named. Relaxation times were summed over a mesh of 10,935 wavevectors, except in the three lowest branches, which our own script summed over 6,000 distinct ones that crowd towards Γ. There the three- and four-phonon rates are interpolated, with the three-phonon ones near Γ calculated on meshes two and four times as fine. For longer waves than were calculated, both are taken to fall as the square of the frequency. What the full solution of the Boltzmann equation adds to the relaxation times' result was taken from a mesh of 2,025 wavevectors, and the tunnelling between branches was added."], "known_error": "This method missed our pass mark against measurements at 300 K. For 11 impurities that give few free carriers, r²SCAN's added thermal resistivity is typically off by a factor of 1.6, either way, where the mark was 1.5. The worst three are off by 2.5 to 3, and the conductivity itself typically by 22%. Of 21 pairs of their samples that differ clearly, 15 are in the right order. A twelfth impurity gave no result. The change in the force constants is cut off beyond the nearest atoms, in every method alike. Against r²SCAN's own forces for a frozen sound wave, on ten dopants, that put the bonds' part of the scattering off by about 10% in the middle of the acoustic band, and by a typical factor of 1.5 (2.7 at worst) at the lowest frequencies tested, either way. Against published calculations of 12 defects, r²SCAN's added resistivity is within 40% for nine. For three shallow dopants it's about two to four times smaller than theirs, which we haven't explained."}, "results": {"r²SCAN": {"mean_conductivity_at_300_K_W_per_m_K": {"pure": 236, "1e17 per cm³": 236, "1e18 per cm³": 236, "1e19 per cm³": 234, "1e20 per cm³": 215, "1e21 per cm³": 140}, "defects_per_cm3_that_lower_it_by": {"a tenth": 1.1e+20, "half": "over 1e21"}, "with_1e20_defects_per_cm3": {"fall_at_300_K_percent": 9.1, "added_thermal_resistivity_at_300_K_m_K_per_kW": 0.42, "conductivity_at_300_K_with_part_of_the_scattering_W_per_m_K": {"the change of mass alone": 224, "the change of the bonds alone": 206}, "other_conductivities_W_per_m_K": {"across c, at 300 K": {"pure": 234, "with_defects": 212}, "along c, at 300 K": {"pure": 241, "with_defects": 220}, "at 200 K": {"pure": 388, "with_defects": 345}, "at 400 K": {"pure": 169, "with_defects": 156}, "at 600 K": {"pure": 106, "with_defects": 100}, "with boundaries that limit free paths to 20 nm, at 300 K": {"pure": 21.3, "with_defects": 20.5}, "with boundaries that limit free paths to 100 nm, at 300 K": {"pure": 61.5, "with_defects": 56.9}, "with boundaries that limit free paths to 1000 nm, at 300 K": {"pure": 147, "with_defects": 132}}, "below_which_half_of_the_heat_is_carried_by_relaxation_times_at_300_K": {"frequency_THz": {"pure": 3.5}, "free_path_nm": {"pure": 350}}, "mean_scattering_rates_of_phonons_at_300_K_per_ns": {"1 THz": {"by_the_defects": 0.0057, "by_their_mass_alone": 0.0011, "by_their_bonds_alone": 0.0046, "in_the_pure_crystal": 1.3}, "1.5 THz": {"by_the_defects": 0.031, "by_their_mass_alone": 0.0059, "by_their_bonds_alone": 0.025, "in_the_pure_crystal": 2.2}, "2 THz": {"by_the_defects": 0.1, "by_their_mass_alone": 0.019, "by_their_bonds_alone": 0.085, "in_the_pure_crystal": 3.9}, "3 THz": {"by_the_defects": 0.6, "by_their_mass_alone": 0.12, "by_their_bonds_alone": 0.51, "in_the_pure_crystal": 12}, "4 THz": {"by_the_defects": 2.4, "by_their_mass_alone": 0.58, "by_their_bonds_alone": 2.8, "in_the_pure_crystal": 30}, "6 THz": {"by_the_defects": 5.9, "by_their_mass_alone": 3.9, "by_their_bonds_alone": 12, "in_the_pure_crystal": 27}}}, "lowest_resonance": "none up to 8 THz, below which over 90% of the pure crystal's heat is carried", "the_guest's_neighbours": [{"to": "4 N", "distance_Å": 1.95, "stretching_constant_eV_per_Å2": 6.4}], "Ga's_neighbours_in_the_pure_crystal": [{"to": "4 N", "distance_Å": 1.95, "stretching_constant_eV_per_Å2": 8.2}], "principal_stiffnesses_against_moving_that_atom_alone_eV_per_Å2": {"Ni": [14.4, 14.9, 14.9], "Ga in the pure crystal": [18.7, 19.2, 19.2]}}, "HSE06": {"mean_conductivity_at_300_K_W_per_m_K": {"pure": 234, "1e17 per cm³": 234, "1e18 per cm³": 234, "1e19 per cm³": 233, "1e20 per cm³": 219, "1e21 per cm³": 153}, "defects_per_cm3_that_lower_it_by": {"a tenth": 1.6e+20, "half": "over 1e21"}, "with_1e20_defects_per_cm3": {"fall_at_300_K_percent": 6.7, "added_thermal_resistivity_at_300_K_m_K_per_kW": 0.31, "conductivity_at_300_K_with_part_of_the_scattering_W_per_m_K": {"the change of mass alone": 223, "the change of the bonds alone": 215}, "other_conductivities_W_per_m_K": {"across c, at 300 K": {"pure": 235, "with_defects": 219}, "along c, at 300 K": {"pure": 234, "with_defects": 219}, "at 200 K": {"pure": 390, "with_defects": 357}, "at 400 K": {"pure": 167, "with_defects": 157}, "at 600 K": {"pure": 104, "with_defects": 99.8}, "with boundaries that limit free paths to 20 nm, at 300 K": {"pure": 21.5, "with_defects": 20.8}, "with boundaries that limit free paths to 100 nm, at 300 K": {"pure": 60.9, "with_defects": 57.7}, "with boundaries that limit free paths to 1000 nm, at 300 K": {"pure": 144, "with_defects": 133}}, "below_which_half_of_the_heat_is_carried_by_relaxation_times_at_300_K": {"frequency_THz": {"pure": 3.4}, "free_path_nm": {"pure": 370}}, "mean_scattering_rates_of_phonons_at_300_K_per_ns": {"1 THz": {"by_the_defects": 0.0048, "by_their_mass_alone": 0.0011, "by_their_bonds_alone": 0.0037, "in_the_pure_crystal": 1.2}, "1.5 THz": {"by_the_defects": 0.025, "by_their_mass_alone": 0.0056, "by_their_bonds_alone": 0.02, "in_the_pure_crystal": 2.1}, "2 THz": {"by_the_defects": 0.082, "by_their_mass_alone": 0.018, "by_their_bonds_alone": 0.065, "in_the_pure_crystal": 3.9}, "3 THz": {"by_the_defects": 0.44, "by_their_mass_alone": 0.11, "by_their_bonds_alone": 0.35, "in_the_pure_crystal": 12}, "4 THz": {"by_the_defects": 1.5, "by_their_mass_alone": 0.52, "by_their_bonds_alone": 1.5, "in_the_pure_crystal": 30}, "6 THz": {"by_the_defects": 4.0, "by_their_mass_alone": 3.9, "by_their_bonds_alone": 6.3, "in_the_pure_crystal": 29}}}, "lowest_resonance": "none up to 8 THz, below which over 90% of the pure crystal's heat is carried", "the_guest's_neighbours": [{"to": "4 N", "distance_Å": 1.94, "stretching_constant_eV_per_Å2": 6.5}], "Ga's_neighbours_in_the_pure_crystal": [{"to": "3 N", "distance_Å": 1.94, "stretching_constant_eV_per_Å2": 8.1}, {"to": "1 N", "distance_Å": 1.95, "stretching_constant_eV_per_Å2": 7.6}], "principal_stiffnesses_against_moving_that_atom_alone_eV_per_Å2": {"Ni": [15.4, 15.7, 16.0], "Ga in the pure crystal": [18.4, 19.4, 19.4]}}, "PBEsol": {"mean_conductivity_at_300_K_W_per_m_K": {"pure": 221, "1e17 per cm³": 221, "1e18 per cm³": 220, "1e19 per cm³": 217, "1e20 per cm³": 192, "1e21 per cm³": 117}, "defects_per_cm3_that_lower_it_by": {"a tenth": 7e+19, "half": "over 1e21"}, "with_1e20_defects_per_cm3": {"fall_at_300_K_percent": 13, "added_thermal_resistivity_at_300_K_m_K_per_kW": 0.69, "conductivity_at_300_K_with_part_of_the_scattering_W_per_m_K": {"the change of mass alone": 210, "the change of the bonds alone": 182}, "other_conductivities_W_per_m_K": {"across c, at 300 K": {"pure": 220, "with_defects": 190}, "along c, at 300 K": {"pure": 223, "with_defects": 196}, "at 200 K": {"pure": 367, "with_defects": 310}, "at 400 K": {"pure": 157, "with_defects": 139}, "at 600 K": {"pure": 97.0, "with_defects": 89.2}, "with boundaries that limit free paths to 20 nm, at 300 K": {"pure": 20.6, "with_defects": 19.3}, "with boundaries that limit free paths to 100 nm, at 300 K": {"pure": 58.6, "with_defects": 51.6}, "with boundaries that limit free paths to 1000 nm, at 300 K": {"pure": 138, "with_defects": 116}}, "below_which_half_of_the_heat_is_carried_by_relaxation_times_at_300_K": {"frequency_THz": {"pure": 3.4}, "free_path_nm": {"pure": 350}}, "mean_scattering_rates_of_phonons_at_300_K_per_ns": {"1 THz": {"by_the_defects": 0.008, "by_their_mass_alone": 0.0012, "by_their_bonds_alone": 0.0068, "in_the_pure_crystal": 1.3}, "1.5 THz": {"by_the_defects": 0.044, "by_their_mass_alone": 0.0063, "by_their_bonds_alone": 0.038, "in_the_pure_crystal": 2.4}, "2 THz": {"by_the_defects": 0.15, "by_their_mass_alone": 0.021, "by_their_bonds_alone": 0.13, "in_the_pure_crystal": 4.1}, "3 THz": {"by_the_defects": 0.94, "by_their_mass_alone": 0.13, "by_their_bonds_alone": 0.9, "in_the_pure_crystal": 13}, "4 THz": {"by_the_defects": 4.9, "by_their_mass_alone": 0.7, "by_their_bonds_alone": 7.0, "in_the_pure_crystal": 33}, "6 THz": {"by_the_defects": 14, "by_their_mass_alone": 3.9, "by_their_bonds_alone": 22, "in_the_pure_crystal": 29}}}, "lowest_resonance": "none up to 7.8 THz, below which over 90% of the pure crystal's heat is carried", "the_guest's_neighbours": [{"to": "4 N", "distance_Å": 1.94, "stretching_constant_eV_per_Å2": 5.9}], "Ga's_neighbours_in_the_pure_crystal": [{"to": "4 N", "distance_Å": 1.95, "stretching_constant_eV_per_Å2": 7.9}], "principal_stiffnesses_against_moving_that_atom_alone_eV_per_Å2": {"Ni": [13.1, 13.1, 13.1], "Ga in the pure crystal": [17.7, 18.4, 18.4]}}}, "agreement": "At 300 K, 1e20 of these defects per cm³ lower the mean conductivity by 9.1% in r²SCAN, 6.7% in HSE06 and 13% in PBEsol. So the methods disagree on the added resistivity, whose largest value is 2.25 times the smallest. Beside that of the Ga that it replaces, the guest's mean stiffness is 23% lower in r²SCAN, 18% lower in HSE06 and 28% lower in PBEsol. In every method the change of the bonds alone scatters more than that of mass. None of them has a resonance in the range that was searched.", "structure": {"host": {"cell_in_Å": {"r²SCAN": {"a": 3.189, "c": 5.193}, "HSE06": {"a": 3.184, "c": 5.18}, "PBEsol": {"a": 3.181, "c": 5.182}}, "sites_in_r²SCAN": [["Ga", "2b", 0.3333, 0.6667, 0.0], ["N", "2b", 0.3333, 0.6667, 0.3768]], "starting_structure": "a calculated one from the Materials Project"}, "the_guest's_place_in_r²SCAN_as_fractions_of_the_cell": [0.332, 0.666, 0.999], "nearby_atoms_in_r²SCAN_in_Å_from_the_guest_with_x_along_a_and_y_in_the_plane_of_a_and_b": [["Ni", 0.0, 0.0, 0.0], ["N", 1.59, -0.92, -0.63], ["N", 0.0, 1.84, -0.63], ["N", -1.59, -0.92, -0.63], ["N", 0.0, 0.0, 1.95], ["Ga", 1.59, -0.92, -2.59], ["Ga", 0.0, 1.84, -2.59], ["Ga", -1.59, -0.92, -2.59], ["Ga", 1.59, -0.92, 2.59], ["Ga", -1.59, 2.76, 0.01], ["Ga", 0.0, 1.84, 2.59], ["Ga", 1.59, -2.76, 0.01], ["Ga", 3.18, 0.01, 0.01], ["Ga", -3.18, 0.01, 0.01], ["Ga", -1.59, -0.92, 2.59], ["Ga", -1.59, -2.76, 0.01], ["Ga", 1.6, 2.76, 0.01], ["N", 0.0, 0.0, -3.24]]}, "notes": {"on all the methods": ["These values are for this defect alone, spread at random, with no clusters or precipitates. The higher concentrations may be far more than the crystal can dissolve.", "Scattering by the defect's spin, or by its hopping between equivalent distortions, is left out.", "Spin–orbit coupling is left out.", "In r²SCAN, the added resistivity at 1e20 per cm³ changes by 1.2% without the finest mesh of wavevectors, by relaxation times, and by 11% if the second neighbours' own force constants come from the strain alone.", "The pure crystal's own force constants and scattering rates were calculated once beforehand, in 599 core-hours, which the runs below leave out."], "on HSE06": ["Left free, it lost some of the symmetry of r²SCAN's structure in the small supercell, but gained under 1 meV by that. The single k-point lacks that symmetry too and is the likely cause, so it was relaxed again with the symmetry held, and that is the structure used. "]}, "run_times": ["r²SCAN relaxation in VASP, 3 runs (72 to 192 atoms): 506 to 9,432 s each on 32 vCPUs (AMD EPYC, Intel Xeon).", "r²SCAN relaxation in VASP (72 atoms): 1,012 s on 16 vCPUs (Intel Xeon).", "r²SCAN force constants in VASP, 7 runs (72 atoms): 962 to 1,402 s each on 16 vCPUs (AMD EPYC, Intel Xeon).", "the change in the force constants, and the supercell's stability, 4 runs: 1 to 2 s each on 4 vCPUs (AMD EPYC, Intel Xeon).", "r²SCAN force constants in VASP, 3 runs (192 atoms): 6,368 to 8,182 s each on 32 vCPUs (AMD EPYC, Intel Xeon).", "the T-matrix, and the Boltzmann equation in phono3py, 3 runs: 166 to 242 s each on 16 vCPUs (AMD EPYC, Intel Xeon).", "the scattering's phase shifts, for any resonances, 3 runs: 66 to 76 s each on 16 vCPUs (Intel Xeon).", "HSE06 relaxation in VASP, 2 runs (72 atoms): 898 to 1,332 s each on 32 vCPUs (AMD EPYC, Intel Xeon).", "HSE06 single point, with the orbitals' phases, in VASP (72 atoms): 1,087 s on 32 vCPUs (AMD EPYC).", "HSE06 force constants in VASP, 3 runs (72 atoms): 3,435 to 4,438 s each on 32 vCPUs (AMD EPYC).", "PBEsol relaxation in VASP (72 atoms): 300 s on 16 vCPUs (AMD EPYC).", "PBEsol force constants in VASP (72 atoms): 1,242 s on 16 vCPUs (Intel Xeon)."]}